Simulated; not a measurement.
{"title": "A matched pair for the selective deposition of HfO₂: HfCl₄, with BuSH as the inhibitor, on W(110) and on SiO₂", "precursor": "HfCl₄ [hafnium tetrachloride]", "inhibitor": "BuSH [butanethiol]", "co-reactant": "H₂O [water]", "series": ["Selective deposition: HfCl₄ [hafnium tetrachloride], after BuSH [butanethiol], on two surfaces. The first is each member in turn, and the second is amorphous SiO₂ with 4.1 OH per nm²", "Selective deposition: each precursor, after BuSH [butanethiol], on two surfaces. The first is bare W(110), and the second is amorphous SiO₂ with 4.1 OH per nm²", "Selective deposition: HfCl₄ [hafnium tetrachloride], after each inhibitor, on two surfaces. The first is bare W(110), and the second is amorphous SiO₂ with 4.1 OH per nm²"], "method": "Plane-wave PAW DFT, on periodic slabs. Learned potentials quenched any glass and proposed the poses and paths, and r²SCAN+rVV10 refined the lowest, so it gives the structures, bond lengths and charges. The other functionals' energies are single points on those structures, with hybrids only where the slab has a gap. A lower pose or path may exist, and only a few sorts of first reaction were searched. On a layer those were up to three sorts at what is left of the surface, and one attack on the inhibitor.", "known_errors": "Such calculations failed our test of whether they predict a measured selectivity. A kinetic rule, which we fixed beforehand, turned their energies into a call of growth on one surface, on the other, or with no selectivity. It was right for 22 of 50 published cases (44%), where always saying “no selectivity” is right for 25. Of the 25 selective cases it got 6 and had 3 backwards, and it called 9 of the other 25 selective. Where all the functionals agreed it was right for 19 of 38. On 24 further cases it got 11, as does that same guess. This tests the slabs, the energies and that rule together, and says nothing of any one energy's accuracy. The simpler comparisons of rates that are given here weren't tested themselves, and neither they nor the methods' agreement should be read as a forecast of whether or where a film grows. Each surface is one small, ideal patch, which is taken to stay as it is. A rate is that of the most reactive site that was found, however scarce, so a face with few such sites can seem as reactive as one with many. Steps, grain boundaries, dirt, later reactions, the precursor's decomposition in the gas and the growth of nuclei are left out, so a ratio of first steps' rates isn't a film's selectivity. This method's transition states missed our check against measurements: r²SCAN+rVV10 put 18 of 19, mostly of small molecules on silicon and metals, lower against the gas than experiments do, and was off by 0.38 eV on average (76% of their mean size, or 3.7 decades in a rate at 250 °C), and rev-vdW-DF2 by 0.30 eV (59%). A second check judged r²SCAN+rVV10's mean errors by pass marks that we fixed beforehand. Its measurements are mostly of small molecules, and its desorptions mostly of weakly bound ones, near 200 K. The 55 free-energy barriers to desorption from metals were 22% off, mostly too high, which passes, but is no better than guessing one value for all (rev-vdW-DF2 was 30% off, mostly too low, and misses). Without Au and Ag r²SCAN+rVV10's error is 32%, which would miss. The 31 on bare oxides and graphite were 18% off, which passes (rev-vdW-DF2 was 29% off, and misses). The 20 prefactors of desorption were 1.5 decades off, mostly too high, which only just passes, but is no better than guessing one value for all. The 16 free-energy barriers to a first reaction on metals were 26% off, mostly too low, which misses (rev-vdW-DF2 was 26% off, mostly too low, and misses). The 14 free-energy barriers to a layer's decomposition on metals were 51% off, mostly too high, which misses, and is no better than guessing one value for all (rev-vdW-DF2 was 50% off, and misses). The worst was four times too high, in a perfect layer that left its fragments no free site, and 3 more layers gave no value. The 10 chances that a precursor reacts at a collision were 4.2 decades off, too high in 8, which misses, and is no better than guessing one value for all (rev-vdW-DF2 was 4.0 decades off, too high in 8, and misses). About half of those references are our estimates from the dose that saturates a face, whereas the calculation is for its best site. The 12 chances that H₂ or CH₄ reacts at a collision with a metal were 1.6 decades off, too high in 12, which passes (rev-vdW-DF2 was 1.0 decades off, too high in 10, and passes). The 43 full layers' densities were 27% off, which misses. On metals the outcome was right for 42 of 43 molecules that react on heating, and 18 of 27 that leave whole, which misses. Another 5 of its slowest cases hadn't ended. No rate was checked for a precursor of Mo, Ru or Hf, on a native oxide, or for any precursor on a layer. The SiO₂ slab isn't in its lowest form. The values here count from the slab as it was prepared, unless they say otherwise.", "definitions": "Energies are electronic ones, in eV, with no zero-point term. A binding energy, a top and a reaction energy count from the surface and the molecule apart, and are negative where they lie lower. A reaction's top is its highest saddle, or what stands in for one, and its products may lie higher still. Its barrier is that top above the whole molecule's bound state, as it's given. No barrier was searched between that state and the gas or a path's start, so the desorption barrier is taken as the binding's size. A reaction's values are those of the site where its path was followed, and its product may lie lower at another. A table of the fastest reaction's rates takes each method's own fastest at each temperature. But on a layer each reaction's way in from the gas was followed too, and gives the top where it's the harder step. A layer's loss counts from the intact layer, with any co-reactant apart. It's that of one of the better-held molecules, so a weaker one may go sooner, and the last ones later. A method that has no value for it is given r²SCAN+rVV10's in the fates. Those and the uptakes are a freshly dosed layer's, before any co-reactant. A star marks what is bound to the surface, and ·H a molecule or ligand that has taken up a hydrogen.", "rates": {"about": "Rates are by transition-state theory, from each named method's energies on r²SCAN+rVV10's structures, with a value for each temperature. The spread is the range of the methods' logarithms. rev-vdW-DF2 and optB88-vdW are close kin, so their agreement shows little. Gases are ideal, with their translation, rigid rotation, symmetry number and spin. Calculated vibrations are r²SCAN+rVV10's harmonic ones, of the whole molecule and of the surface's light atoms that it engages. A small imaginary one counts as real, and any under 50 cm⁻¹ is raised to that. Vibrations from the clean face are r²SCAN+rVV10's harmonic ones for the same sort of state without the inhibitor, so they leave out any entropy that crowding takes. Estimated vibrations come from a rule of ours, which turns a gas's rigid motions into soft vibrations and is fitted to calculated ones, so their prefactors are only typical ones. On 919 calculated states, most of them outside that fit, it misses the free energy's thermal part by 12% on average (about 13-fold in a rate at 280 °C), and by far more with bulky ligands, so it's shifted to match a like calculated state where there is one. Every site is taken to cover 0.2 nm², to match the calculated one, to ignore its neighbours and to trap each molecule that strikes it while it's empty. Desorption follows from that by detailed balance. “At once” marks a constant over kT/h, about 10¹³ s⁻¹, where this theory fails and no spread is given. A reaction's rate is how fast an unreacted site is converted for good, if that were its only reaction. A product can fall back until its by-product leaves, or until a further step uses it up, which is assumed to take a second. Only the time that a site spends unreacted is counted, so a rate can exceed that step's. A reaction with no barrier, whose product lies below the bound molecule, is taken straight from the gas, with no wait as that molecule, so its rate is an upper limit. A layer's group that leaves as a molecule counts as lost only once it's in the gas. An H atom that splits off an arriving molecule on a metal is assumed not to return. The rate includes the wait for a molecule, so it can't exceed the collisions, and methods that all reach that limit may still differ on the barrier. Tunnelling, other conformers and a weakly bound molecule's free gliding are left out, so the spread isn't the whole error. These are single steps on an ideal face, and not rates of growth.", "celsius": [150, 250, 350], "pressures_Pa": {"precursor": 10, "inhibitor": 100, "co-reactant": 100}}, "surfaces": {"W(110)": {"is": "bare W(110)", "work_function_eV": {"r²SCAN+rVV10": 4.99}}, "SiO₂": {"is": "amorphous SiO₂ with 4.1 OH per nm²", "note": "This is one patch of 1.5 nm² of one glass, whose sites differ from each other and from other patches'. It has strained small rings, and hollows about 5 Å deep.", "slab's_band_edges_from_the_vacuum_eV": {"r²SCAN+rVV10": {"highest_filled": -8.15, "lowest_empty": -1.93}, "HSE06-D3(BJ)": {"highest_filled": -9.09, "lowest_empty": -1.75}}}}, "precursor_on_the_clean_surfaces": {"W(110)": {"cell": "1.13 nm², 64 atoms before the gas, 3×3 k-points and 510 eV", "whole_molecule": {"held_by": "4 bonds between its Hf and the face's W and 3 bonds between its Cl and the face's W", "shortest_distances_Å": {"its Hf to the face's W": 2.76, "its Cl to the face's W": 2.51}, "its_most_stretched_bond": "Hf–Cl, by 10%", "bader_charge_of_the_bound_molecule_e": -0.65, "binding_energy_eV": {"r²SCAN+rVV10": -3.09, "rev-vdW-DF2": -2.74, "optB88-vdW": -2.7, "spread": "0.39 eV (13%)"}, "vibrations": "calculated", "desorption": {"log10_prefactor_per_second_at_250_C": 17.4, "log10_rate_constant_per_second": {"r²SCAN+rVV10": [-18.1, -11.3, -6.7], "rev-vdW-DF2": [-14.0, -8.0, -3.9], "optB88-vdW": [-13.5, -7.6, -3.6], "spread": [4.6, 3.7, 3.1]}}}, "fastest_reaction_by_r²SCAN+rVV10_at_250_C": {"equation": "HfCl₄ → HfCl₃* + Cl*", "doubts": ["Some of these results are doubtful; see the notes after them."], "sort": "scission of its Hf–Cl bond", "lengths_at_its_top_Å": {"Hf–Cl, parting": 3.27}, "bader_charge_of_the_gas's_atoms_at_its_end_e": -1.16, "reaction_energy_eV": {"rev-vdW-DF2": -2.66, "optB88-vdW": -2.48}, "vibrations": "calculated", "log10_prefactor_per_second_at_250_C": 12.2, "notes_on_the_results": {"doubts": ["By r²SCAN+rVV10 at 250 °C its product mostly falls back, so its rate rests on the assumed further step, and would be higher if that is quicker, as when its parts move apart on the metal or one of them desorbs."]}}}, "SiO₂": {"whole_molecule": {"held_by": "2 bonds between its Hf and the face's O and 2 hydrogen bonds between its Cl and the face's H", "shortest_distances_Å": {"its Hf to the face's O": 2.32, "its Cl to the face's H": 2.36}, "its_most_stretched_bond": "Hf–Cl, by 6%", "bader_charge_of_the_bound_molecule_e": -0.04, "binding_energy_eV": {"r²SCAN+rVV10": -1.32, "rev-vdW-DF2": -1.03, "optB88-vdW": -1.28, "HSE06-D3(BJ)": -1.36, "ωB97M-V": -1.44, "spread": "0.41 eV (31%)"}, "vibrations": "calculated", "desorption": {"log10_prefactor_per_second_at_250_C": 17.4, "log10_rate_constant_per_second": {"r²SCAN+rVV10": [3.0, 5.7, 7.6], "rev-vdW-DF2": [6.4, 8.5, 9.9], "optB88-vdW": [3.5, 6.2, 8.0], "HSE06-D3(BJ)": [2.5, 5.4, 7.3], "ωB97M-V": [1.6, 4.6, 6.7], "spread": [4.8, 3.9, 3.2]}}}, "fastest_reaction_by_r²SCAN+rVV10_at_250_C": {"equation": "O–H* + HfCl₄ → O–HfCl₃* + HCl", "sort": "exchange of its Cl with the face's O–H", "lengths_at_its_top_Å": {"O–H, parting": 1.39, "H–Cl, forming": 1.43, "Hf–O, forming": 2.1}, "reaction_energy_with_the_by_product_in_the_gas_eV": {"r²SCAN+rVV10": -0.56, "rev-vdW-DF2": -0.43, "optB88-vdW": -0.59, "HSE06-D3(BJ)": -0.66, "ωB97M-V": -0.67, "spread": "0.24 eV (43%)"}, "desorption_barrier_of_the_by_product_eV": {"r²SCAN+rVV10": 0.5, "rev-vdW-DF2": 0.4, "optB88-vdW": 0.49, "HSE06-D3(BJ)": 0.43, "ωB97M-V": 0.49, "spread": "0.10 eV (20%)"}, "vibrations": "calculated", "log10_prefactor_per_second_at_250_C": 12.5}}}, "inhibitor_on_the_clean_surfaces": {"W(110)": {"cell": "1.13 nm², 64 atoms before the gas, 3×3 k-points and 510 eV", "whole_molecule": {"held_by": "2 bonds between its S and the face's W", "shortest_distances_Å": {"its S to the face's W": 2.42}, "bader_charge_of_the_bound_molecule_e": -0.22, "binding_energy_eV": {"r²SCAN+rVV10": -2.16, "rev-vdW-DF2": -1.87, "optB88-vdW": -1.83, "spread": "0.33 eV (15%)"}, "vibrations": "calculated", "desorption": {"log10_prefactor_per_second_at_250_C": 18.3, "log10_rate_constant_per_second": {"r²SCAN+rVV10": [-6.5, -1.8, 1.4], "rev-vdW-DF2": [-3.0, 1.1, 3.8], "optB88-vdW": [-2.5, 1.5, 4.2], "spread": [4.0, 3.3, 2.8]}}}, "fastest_reaction_by_r²SCAN+rVV10_at_250_C": {"equation": "BuSH → SBu* + H*, by S–H scission", "doubts": ["Some of these results are doubtful; see the notes after them."], "sort": "scission of its S–H bond", "bader_charge_of_the_gas's_atoms_at_its_end_e": -1.09, "vibrations": "calculated", "notes_on_the_results": {"doubts": ["No barrier was found on the path to its product, so its rate is an upper limit."]}}, "other_reactions": [{"equation": "BuSH → C₄H₉* + S* + H*, in which further bonds part too", "doubts": ["Some of these results are doubtful; see the notes after them."], "notes_on_the_results": {"doubts": ["Bonds other than its own changed too, and the energies include that.", "A path with a saddle 0.62 eV lower was passed over, for its poorer product or its other stages.", "Its reaction energy is that of a lower form of the product, to which no way was calculated."]}}]}, "SiO₂": {"whole_molecule": {"held_by": "2 hydrogen bonds between its S and the face's H", "shortest_distances_Å": {"its S to the face's H": 2.17}, "bader_charge_of_the_bound_molecule_e": 0.09, "binding_energy_eV": {"r²SCAN+rVV10": -0.94, "rev-vdW-DF2": -0.9, "optB88-vdW": -1.14, "HSE06-D3(BJ)": -1.03, "ωB97M-V": -0.94, "spread": "0.24 eV (26%)"}, "vibrations": "calculated", "desorption": {"log10_prefactor_per_second_at_250_C": 17.4, "log10_rate_constant_per_second": {"r²SCAN+rVV10": [7.6, 9.5, 10.8], "rev-vdW-DF2": [8.1, 9.9, 11.1], "optB88-vdW": [5.2, 7.5, 9.1], "HSE06-D3(BJ)": [6.5, 8.6, 10.0], "ωB97M-V": [7.6, 9.5, 10.8], "spread": [2.9, 2.4, 2.0]}}}, "fastest_reaction_by_r²SCAN+rVV10_at_250_C": {"equation": "OH* + BuSH → SBu* + H₂O", "sort": "condensation of its S–H with the face's O–H group", "lengths_at_its_top_Å": {"S–H, parting": 1.68, "Si–O, parting": 1.74, "H–O, forming": 1.16, "Si–S, forming": 2.47}, "desorption_barrier_of_the_by_product_eV": {"r²SCAN+rVV10": 0.2, "rev-vdW-DF2": 0.06, "optB88-vdW": 0.13, "HSE06-D3(BJ)": 0.06, "ωB97M-V": 0.17, "spread": "0.14 eV (70%)"}, "vibrations": "calculated", "log10_prefactor_per_second_at_250_C": 11.9}, "other_reactions": [{"equation": "BuSH → SBu* + H*, by S–H scission, opening one of the face's Si–O bonds", "notes_on_the_results": {"doubts": ["At 250 °C its product mostly falls back.", "A path with a saddle 0.12 eV lower was passed over, for its poorer product or its other stages."]}}]}}, "inhibitor_layers": {"W(110)": {"form": "a layer of C₄H₉S from BuSH, held by S–W bonds (BuSH → C₄H₉S* + ½ H₂)", "molecules_in_the_cell": 9, "molecules_per_nm2": 6.1, "height_Å": 8.1, "bonds_to_the_face": {"S–W": {"for_each_molecule": 2.9, "mean_Å": 2.48}}, "share_of_the_face_hidden_from_above": 0.99, "widest_opening_from_above_Å": 0.4, "widest_opening_with_one_missing_Å": 3.0, "energy_of_adding_the_first_eV": {"r²SCAN+rVV10": -2.84, "rev-vdW-DF2": -2.58, "optB88-vdW": -2.56, "spread": "0.28 eV (10%)"}, "loss_by_heat": {"equation": "C₄H₉S* → C₄H₉* + S*", "doubts": ["Some of these results are doubtful; see the notes after them."], "vibrations": "calculated and estimated", "notes_on_the_results": {"doubts": ["By r²SCAN+rVV10 at 250 °C its product mostly falls back, so its rate of crossing is an upper limit on its decomposing by this path.", "In C₄H₉S* → C₄H₉* + S* nothing was followed to the gas. Its products were reached by no joined path, and may still lie far above their lowest places. So the molecule may decompose nearly as fast as it crosses that top.", "Its reaction energy is that of a lower form of the product, to which no way was calculated.", "The layer is crowded, in that its weakest molecule gains 0.6 eV less than a lone one in r²SCAN+rVV10. Any one molecule's loss can relieve that, so a fast loss may only thin the layer."]}}, "loss_by_H₂O": {"equation": "C₄H₉S* + H₂O → BuSH + OH*", "doubts": ["Some of these results are doubtful; see the notes after them."], "note": "In r²SCAN+rVV10 its top is crossed far faster than this, and the rate is set by the escape of what leaves.", "vibrations": "calculated", "notes_on_the_results": {"doubts": ["This is of H₂O's binding. The face has rearranged under the bound molecule, in that 1 of its W–S bonds parted. The binding includes that, and no barrier to it was searched for.", "The layer is crowded, in that its weakest molecule gains 0.6 eV less than a lone one in r²SCAN+rVV10. Any one molecule's loss can relieve that, so a fast loss may only thin the layer."]}}}, "SiO₂": {"form": "a layer of C₄H₉S from BuSH, held by S–Si bonds, in place of some of the face's OH (BuSH + OH* → C₄H₉S* + H₂O)", "molecules_in_the_cell": 5, "molecules_per_nm2": 3.4, "height_Å": 3.5, "bonds_to_the_face": {"S–Si": {"for_each_molecule": 1.0, "mean_Å": 2.11}}, "share_of_the_face_hidden_from_above": 0.94, "widest_opening_from_above_Å": 1.6, "widest_opening_with_one_missing_Å": 2.4, "face's_protons_left_in_the_cell": {"O–H": 1}, "energy_of_adding_the_first_eV": {"r²SCAN+rVV10": 0.24, "rev-vdW-DF2": 0.19, "optB88-vdW": 0.06, "HSE06-D3(BJ)": 0.06, "ωB97M-V": 0.2, "spread": "0.18 eV (75%)"}, "notes_on_the_results": {"doubts": ["By r²SCAN+rVV10 this form wouldn't be taken up in 100 s at 100 Pa and then stay for a second, between 100 and 300 °C, so the layer may not form.", "At 200 °C, with the inhibitor at 100 Pa and what it gives off at 0.1 Pa, this layer's free energy is about 1.7 eV a cell above that of the clean face, by r²SCAN+rVV10 and a lone molecule's thermal terms. So it would fill only with more of the inhibitor, or less of that gas."]}}}, "precursor_on_a_full_layer": {"W(110)": {"note": "These take the layer as given, though r²SCAN+rVV10 doesn't show it to stay at 150 or 250 or 350 °C.", "cell": "1.48 nm², with 210 atoms in the slab and its layer, 2×2 k-points and a cutoff of 510 eV", "whole_molecule": {"held_by": "no bond or hydrogen bond, going by distances", "shortest_distances_Å": {"its Hf to an inhibitor's H": 2.95}, "height_of_its_Hf_above_the_undisturbed_layer's_highest_heavy_atom_Å": 3.6, "bader_charge_of_the_bound_molecule_e": -0.07, "binding_energy_eV": {"r²SCAN+rVV10": -0.31, "rev-vdW-DF2": -0.28, "optB88-vdW": -0.43, "spread": "0.15 eV (48%)"}, "vibrations": "estimated", "desorption": {"log10_rate_constant_per_second": {"r²SCAN+rVV10": ["at once", "at once", "at once"], "rev-vdW-DF2": ["at once", "at once", "at once"], "optB88-vdW": [12.7, "at once", "at once"]}}}}, "SiO₂": "It wasn't calculated, since this layer isn't shown to stay at any of these temperatures, by any of the methods."}, "precursor_on_a_layer_with_one_molecule_missing": {"W(110)": {"note": "These take the layer as given, though r²SCAN+rVV10 doesn't show it to stay at 150 or 250 or 350 °C.", "cell": "1.48 nm², with 196 atoms in the slab and its layer, 2×2 k-points and a cutoff of 510 eV", "whole_molecule": {"held_by": "no bond or hydrogen bond, going by distances", "shortest_distances_Å": {"its Hf to an inhibitor's H": 3.09}, "height_of_its_Hf_above_the_undisturbed_layer's_highest_heavy_atom_Å": 1.8, "bader_charge_of_the_bound_molecule_e": -0.08, "binding_energy_eV": {"r²SCAN+rVV10": -0.44, "rev-vdW-DF2": -0.37, "optB88-vdW": -0.59, "spread": "0.22 eV (50%)"}, "vibrations": "estimated", "desorption": {"log10_rate_constant_per_second": {"r²SCAN+rVV10": [12.5, "at once", "at once"], "rev-vdW-DF2": ["at once", "at once", "at once"], "optB88-vdW": [10.8, 11.9, 12.6]}}}, "notes_on_the_results": {"doubts": ["The search met a form of the layer that lies 0.20 eV below the one that it was given, and its energies count from that."]}}, "SiO₂": "It wasn't calculated, since this layer isn't shown to stay at any of these temperatures, by any of the methods."}, "comparison": {"about": "These are calculated steps on ideal slabs, and no forecast of whether or where a film grows, even where the methods agree. A rule that we built on such steps called 22 of 50 published cases of selective deposition rightly (44%), where always saying “no selectivity” gets 25. What follows comes from the same states as the rates above. The precursor's uptake is how often an empty site gains it for at least a second. Where the bound molecule stays that long, every collision is assumed to count, less any that a calculated saddle before that state turns back. Otherwise it's the collisions times the chance of its likeliest reaction that leaves its central atom there. It has a range where a product can fall back or carry that atom off, or where the whole molecule, if it ignored its neighbours, would fill most sites but leaves within a second, as the further step that uses that state up takes a second or no time. Where r²SCAN+rVV10 has a by-product leave within that second, its calculated exit is the further step, and gives no range. By our own criterion the inhibitor stays where a lone molecule takes the layer's form within 100 s at 100 Pa, and then can't return to the gas within a second. A form that loses an H to a metal, or an acidic one to a bare metallic nitride's N or a metal's adsorbed O (whose hop to the metal is assumed), stays instead unless it's over 0.2 eV uphill in free energy, with that H adsorbed or gone as H₂ at 0.1 Pa, and always where we lack the H's energy. The layer is then taken to be complete, unless heat removes one of its molecules, or takes one over the top of a scission on a metal (other than a β hydrogen's), within a second, which may only thin it, and the precursor then has no rate. Nor has it where a form that wouldn't last crosses such a top, or loses one of two fragments other than H, sooner than it returns to the gas. Otherwise, where no form stays the surface is taken to be clean, though a few molecules may still break there, and where only another form does, whose layer wasn't calculated, the precursor has no rate. A layer is full by our own cut-off on what a further molecule gains, and a missing molecule's site is as it was before the inhibitor came. Further bonds, cross-links and reactions of a molecule's leftover ligands are left out, and only a few sorts of loss were searched. A form that has given off a by-product is assumed not to return, though on a hydroxylated oxide it might, by taking a neighbouring OH's proton.", "the_inhibitor's_fate": {"W(110)": {"r²SCAN+rVV10": ["thins or decomposes", "thins or decomposes", "thins or decomposes"], "rev-vdW-DF2": ["thins or decomposes", "thins or decomposes", "thins or decomposes"], "optB88-vdW": ["thins or decomposes", "thins or decomposes", "thins or decomposes"]}, "SiO₂": {"r²SCAN+rVV10": ["reacts too slowly to stay", "reacts too slowly to stay", "reacts too slowly to stay"], "rev-vdW-DF2": ["reacts too slowly to stay", "reacts too slowly to stay", "reacts too slowly to stay"], "optB88-vdW": ["reacts too slowly to stay", "reacts too slowly to stay", "reacts too slowly to stay"], "HSE06-D3(BJ)": ["reacts too slowly to stay", "reacts too slowly to stay", "reacts too slowly to stay"], "ωB97M-V": ["reacts too slowly to stay", "reacts too slowly to stay", "reacts too slowly to stay"]}}, "log10_of_the_precursor's_uptake_on_W(110)_over_that_on_SiO₂": {"without the inhibitor": {"r²SCAN+rVV10": [0.0, 0.0, 0.0], "rev-vdW-DF2": [0.1, 0.4, 1.0], "optB88-vdW": [0.0, 0.0, 0.1], "spread": [0.1, 0.4, 1.0]}}, "at_250_C": {"without the inhibitor": "By r²SCAN+rVV10, on W(110) the precursor binds by 3.1 eV and stays, and is assumed to be taken up at every collision, which is an upper limit, as any barrier on its way in is left out. On SiO₂ the precursor is taken up by reacting (O–H* + HfCl₄ → O–HfCl₃* + HCl), at about 10^4 s⁻¹. Its calculated uptake is within tenfold on the two by all 3 methods. It's over 1 s⁻¹ on both by all 3 methods."}}}